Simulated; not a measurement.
{"formula": "CuMg2(AsO4)2", "space_group": "P-1", "property": "refractive index and optical absorption", "method": {"name": "r²SCAN by independent particles, moved to HSE06's gap, without excitons, local fields, phonons or spin–orbit coupling", "program": "dft", "known_error": "We have no test on magnets, and in our tests on 54 other crystals with direct gaps over 1.2 eV, it missed the refractive index measured below the gap by 3% on average."}, "notes": ["The onsets share the error of HSE06's gap. In our tests on nine magnetic oxides of copper, HSE06's gap was always wider than the measured one, by 1.4 eV on average.", "The remaining notes are on the crystal's structure and ground state.", "r²SCAN can choose the wrong magnetic order, or give one to a crystal that really has none."], "caution": "Some of these results are doubtful; see the notes after them.", "structure": {"cell": {"a": 5.06, "b": 5.334, "c": 6.621, "alpha": 69.42, "beta": 87.14, "gamma": 68.8}, "sites": [["Cu", "1a", 0, 0, 0], ["Mg", "2i", 0.2729, 0.232, 0.3127], ["As", "2i", 0.3658, 0.3594, 0.7744], ["O", "2i", 0.1359, 0.6929, 0.6535], ["O", "2i", 0.2358, 0.2054, 0.0102], ["O", "2i", 0.3138, 0.6296, 0.1664], ["O", "2i", 0.4073, 0.1576, 0.6198]], "relaxed_in": "r²SCAN", "starting_structure": "a calculated one from the Open Quantum Materials Database"}, "values": {"refractive_index_at_long_wavelengths": 1.71, "electronic_permittivity": 2.92, "refractive_index_at_589_nm": 1.73, "refractive_index_at_589_nm_by_polarisation": {"at 18° from c": 1.67, "at 21° from b": 1.75, "at 42° from a": 1.77}, "birefringence_at_long_wavelengths": 0.095, "birefringence_at_589_nm": 0.106, "abbe_number": 49, "onset_of_direct_absorption_at_1_per_μm_eV": 4.3, "onset_above_band_gap_eV": 0.01, "onset_of_direct_absorption_at_10_per_μm_eV": 5.41, "direct_absorption_at_589_nm_per_μm": 0, "efficiency_of_an_ideal_solar_cell_0.5_μm_thick_by_direct_absorption_percent": 0.0}, "ground_state": {"method": "r²SCAN", "program": "dft", "energy_above_hull_meV_per_atom": 0, "magnetic_order": "antiferromagnetic"}, "notes_on_the_results": {"notes": ["Every transition is moved up by 2.31 eV, which makes the least direct gap 4.30 eV, as in HSE06. That is also its band gap, to within 0.02 eV.", "The transition across r²SCAN's least direct gap is forbidden or nearly so: its Kane energy 2|p|²/m is under 0.01 eV. No transition at that point up to 3.0 eV higher has a mean Kane energy of 1 eV.", "Some polarisation reaches 1 per μm at 4.30 eV, but from 4.46 to 4.77 eV none does, and only at 5.08 eV do they all. The first polarisation lies at 9° from b and the last at 37° from c, 47° apart. In between, the strongest absorption falls back to 0.00 per μm, at 4.52 eV.", "Up to 11 eV, the mean ε₂, smoothed, has peaks of 0.69 at 5.5 eV, 1.2 at 7.3 eV and 1.6 at 9.1 eV.", "The shift exceeds the gap that it corrects, so the strength of the absorption near the edge is uncertain. Where that absorption is strong, the index is uncertain too, even at long wavelengths. In a magnet one shift for all transitions is crude, and those within an ion's own shell, which colour many such crystals, are missing. Local fields, which are strong in a molecule or a molecular ion, would lower the index most along its bonds, and can halve the birefringence.", "A weaker band lies below the main absorption, and the onset at 1 per μm may be either's.", "The remaining notes are on the crystal's structure and ground state.", "Without a U, the gap in r²SCAN of a compound with moments on an open d shell can be several times too narrow."]}, "run_times": {"this_property": ["HSE06 single point with band energies (26 atoms, 24 k-points, bands at 6 k-points, spin-polarised): 83 s on 16 vCPUs (AMD EPYC).", "r²SCAN single point with independent-particle optics, 2 runs (26 atoms, 160 k-points, spin-polarised): 89 s (1 k-point for the optics, 36 empty bands) and 31 min (71 empty bands) on 16 vCPUs (AMD EPYC).", "Together these used 9.0 vCPU-hours."]}}